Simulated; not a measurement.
{"formula": "CaRhIrSi2", "space_group": "I-4m2", "property": "orbital make-up of the electronic states", "method": {"name": "r²SCAN, with Löwdin's projections of the states", "program": "our DFT code", "known_error": "In our tests on 61 crystals, our DFT code and VASP agreed within 0.05 eV on a centre and 1 point on a share nine times in ten, but another choice of orbitals often changes a share by 10 to 60% of itself, and typically moves a centre by 0.1 eV, or by 0.3 for an early metal's d and 0.7 for a metal's p."}, "notes": ["Our DFT code projects the states on free atoms' orbitals, made orthogonal by Löwdin's method, and our own script averages over energy, so counts and shares are approximate.", "A shell's centre is the mean energy of the middle 80% of its filled states, over all its element's atoms, and its marks are the means around their 10% and 90% points. Its count includes its share of the bonds, so a formally empty shell has one too.", "Energies are from the Fermi level, and states are counted down to −12 eV, or −17 for Si 3p. A shell may have gaps between its marks, so its centre is a mean and needn't be a level. Weight in a distant band can pull a mark far out, and the centre too.", "Densities of states are of both spins, and are converged to about 5%, except beside narrow peaks and in dips. Those at the Fermi level are averaged over about 0.1 eV, so beside a steep edge they take in its tail.", "The rest of the states lies in shells that aren't named, such as most elements' outer s, or in no orbital, as between the atoms. Most metals' empty p shells aren't projected on, so their neighbours' counts and shares take in part of that weight.", "The empty d shell of Ca is projected on for the shares, and not for the counts.", "The d shell of Ca is wide enough to take in part of the neighbours' states, so its weight at the Fermi level can be too high.", "These states are calculated without spin–orbit coupling, which would split Ir 5d."], "structure": {"cell": {"a": 4.078, "c": 10}, "sites": [["Ca", "2a", 0, 0, 0], ["Rh", "2c", 0, 0.5, 0.25], ["Ir", "2d", 0, 0.5, 0.75], ["Si", "4e", 0, 0, 0.3732]], "relaxed_in": "r²SCAN", "starting_structure": "a calculated one from the Open Quantum Materials Database"}, "values": {"filled_shells": {"Rh 4d": {"electrons_per_atom": 8.5, "centre_eV": -3.39, "lower_mark_eV": -5.8, "upper_mark_eV": -1.7}, "Ir 5d": {"electrons_per_atom": 8.2, "centre_eV": -3.61, "lower_mark_eV": -6.0, "upper_mark_eV": -1.6}, "Si 3p": {"electrons_per_atom": 3.0, "centre_eV": -4.08, "lower_mark_eV": -6.8, "upper_mark_eV": -1.1}}, "states_at_the_fermi_level_per_eV_per_atom": 0.26, "mean_states_per_eV_per_atom_in_ranges_from_the_fermi_level": {"−1.5 to 0 eV": 0.34, "−0.3 to 0 eV": 0.26, "0 to 0.3 eV": 0.27, "0 to 1.5 eV": 0.44}, "shares_at_the_fermi_level_percent": {"Si 3p": 29, "Ir 5d": 17, "Ca 3d": 17, "Rh 4d": 16, "the rest": 20}, "states_at_the_fermi_level_per_eV_per_atom_of_its_element": {"Ca 3d": 0.22, "Rh 4d": 0.21, "Ir 5d": 0.23, "Si 3p": 0.19}}, "ground_state": {"method": "r²SCAN", "program": "our DFT code", "energy_above_hull_meV_per_atom": 0, "magnetic_order": "none"}, "notes_on_the_results": {"notes": ["Within 1.5 eV of the Fermi level the density of states, per eV and atom and averaged over about 0.1 eV, is highest (0.70) at +1.35 eV. Within 1.5 eV of the Fermi level it is lowest (0.20) at −1.25 eV."]}, "run_times": {"this_property": ["Our DFT code, r²SCAN single point with density of states, 2 runs (5 atoms, 10×10×10 k-mesh, 17×17×17 k-mesh for the density of states): 46 to 51 s each on 4 vCPUs (AMD EPYC).", "Of these, the runs added for the analysis of the shells (methods run: r²SCAN) used 3.4 vCPU-minutes.", "Of these, the runs added for the analysis of the Fermi level (methods run: r²SCAN) used 3.1 vCPU-minutes.", "A calculation may also rest on runs that weren't added for it."]}}